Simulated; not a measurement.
{"formula": "YbO(OH)", "space_group": "P2_1/m", "property": "lattice thermal conductivity", "of": {"temperature_K": 600}, "method": {"name": "the phonons' Boltzmann equation with three-phonon, four-phonon and isotope scattering but none by spins, and wave-like tunnelling between branches, on forces from r²SCAN", "program": "The DFT code, phono3py 4.13 and FourPhonon 1.3, with our own scripts for the force constants", "known_error": "In our tests near 300 K, some in PBEsol, crystals that were too anharmonic for this method or had imaginary modes came out at 0.3 to 4 times the measured value."}, "notes": ["The crystal is taken as perfectly ordered, and any mixing of its elements on one kind of site, as in a solid solution, would usually lower the conductivity, and greatly if their masses differ widely.", "The forces are those of the antiferromagnetic state that was calculated, at 0 K. Heat that the spins carry is left out, and so is their scattering of phonons. That scattering would lower the lattice's part, above all where the spins are disordered. In our test at 300 K, MnF₂, MnO and MnTe, and NiO and Fe₂O₃ with a U, came out at 0.7 to 1.4 times their measured conductivities, but Cr₂O₃ at 3.4 times.", "Wavevectors q are in the reciprocal axes of the conventional cell.", "The values leave out spin–orbit coupling.", "The remaining notes are on the crystal's structure and ground state.", "r²SCAN binds trivalent Yb too weakly, by about 0.6 eV for each Yb atom beyond its usual error, and divalent YbCl₂ by 0.4, in our tests against measurement. It also puts Yb's filled 4f levels too high, which narrows the gap of a compound of divalent Yb or closes it.", "Beside the open 4f shell of trivalent Ce, Eu or Yb, the gap in r²SCAN usually opens at the 4f levels, and was 4 to 8 times too narrow in our tests on five oxides.", "With spin–orbit coupling a gap in r²SCAN is usually too narrow, so it needn't be nearer the real one than the gap without.", "r²SCAN can choose the wrong magnetic order, or give one to a crystal that really has none."], "caution": "Some of these results are doubtful; see the notes after them.", "structure": {"cell": {"a": 4.26, "b": 3.563, "c": 5.839, "beta": 109.07}, "sites": [["Yb", "2e", 0.1696, 0.25, 0.3116], ["O", "2e", 0.7335, 0.25, 0.4453], ["O", "2e", 0.7512, 0.25, 0.9365], ["H", "2e", 0.5186, 0.25, 0.9188]], "relaxed_in": "r²SCAN", "starting_structure": "a calculated one from the Materials Project"}, "values": {"conductivity_W_per_m_K": null}, "ground_state": {"method": "r²SCAN", "program": "dft", "energy_above_hull_meV_per_atom": 0, "magnetic_order": "antiferromagnetic", "kind_of_order_is_decided_in_this_method": false}, "notes_on_the_results": {"notes": ["The conductivity isn't settled, since at 600 K the calculated widths of its phonons are on average 92.7% of their frequencies, counting none as over 100%, and we trust this perturbation theory only up to 8%. Without four-phonon scattering, whose calculated rates are unsure once they are so high, the mean width would be 8.3%. The fitted force constants give no imaginary phonon.", "The solution itself came to 0.63 W/(m K), as a mean over directions. That and the figures below may be far off, and count as no values. In our tests, crystals that were too anharmonic mostly came out at 0.4 to 0.9 times their measured conductivities, but CuI at 4 times. The force constants were fitted to the forces in 86 randomly displaced supercells, with Born charges found by perturbation theory with PBEsol+U, on the crystal as relaxed in that, with a U of 5.4 eV on Yb.", "By direction, the solution came to 1.30 W/(m K) along a, 0.25 along b and 0.40 along c, and its principal values are 0.25, 0.35 and 1.31. The lowest lies along b.", "The heat capacity is 3.37 MJ/(m³ K). In displacements as large as classical thermal motion's, the cubic forces are 25% of the harmonic ones. The strongest bonds set that figure, which says little of a loosely held atom. Over all the modes, most of which carry little heat, the phonons' widths are on average 92.7% of their frequencies, and would be 8.3% without four-phonon scattering. Four-phonon collisions make 84% of the scattering of those that carry the heat.", "Half of the heat is carried by phonons below 44 cm⁻¹, and nine tenths below 162, in a spectrum that reaches 3806 and whose widest gap runs from 841 to 3784. Half is carried by free paths of over 4.0 nm, in modes that hold 0.14% of the heat capacity. Half is carried by phonons that are faster than 2.8 km/s, and half by those that live longer than 1.4 ps. These medians follow whichever modes still carry the heat, so more scattering can raise them. Those figures are of the mean over directions. In the worst one, half of the heat is carried by modes that hold 0.31% of the heat capacity, and the carriers' velocities have a median component that way of 2.1 km/s, and their lifetimes a median of 0.25 ps. In the best, those are 0.09%, 2.4 km/s and 1.4 ps.", "By frequency, in steps of 50 cm⁻¹ from zero, the shares of the heat are 54, 27, 6, 3, 0, 1, 2 and 1%, with 4% above 400. By branch, counted from the lowest at each wavevector, the first 6 carry 18, 35, 31, 2, 4 and 2%, and the other 18 together 8%.", "These are the 8 modes with the largest shares of the heat on this mesh of 1,287 wavevectors, each with its number of equivalent wavevectors, its frequency, speed and lifetime, and their joint share: branch 3 at q = (0, 0, 1/9), ×2, 34 cm⁻¹, 5.0 km/s, 5.3 ps, 10.9%; branch 3 at q = (0, 0, 2/9), ×2, 67 cm⁻¹, 4.8 km/s, 4.2 ps, 6.0%; branch 2 at q = (1/11, 0, −1/9), ×2, 24 cm⁻¹, 2.8 km/s, 6.5 ps, 4.7%; branch 2 at q = (1/11, 1/13, −1/9), ×4, 34 cm⁻¹, 3.1 km/s, 2.9 ps, 4.3%; branch 1 at q = (1/11, 0, 0), ×2, 18 cm⁻¹, 2.4 km/s, 7.0 ps, 3.8%; branch 3 at q = (1/11, 0, 1/9), ×2, 56 cm⁻¹, 4.6 km/s, 1.8 ps, 2.6%; branch 2 at q = (0, 0, 1/9), ×2, 19 cm⁻¹, 2.8 km/s, 3.9 ps, 2.6%; branch 2 at q = (1/11, 0, −2/9), ×2, 35 cm⁻¹, 2.5 km/s, 5.6 ps, 2.4%. The modes nearest Γ also stand for the longer waves that the mesh misses, so their shares, and those of the lowest frequencies, depend on the mesh. The four-phonon rates are sampled at random, so the lifetime and share of a mode that is scattered mostly that way can be far off.", "It would be the same with one isotope of each element, and the same by relaxation times, which treat every collision as resisting the flow. Tunnelling between modes gives 75% of it, or 0.48 W/(m K), which is left out of the shares of the heat above. Our own correction for the longest sound waves, which phono3py's mesh samples poorly, gives 4% of the conductivity. In grains of 100 nm, whose walls scatter every phonon, it is 0.62 W/(m K), or 98% as much. That includes 0.48 W/(m K) of tunnelling, which was calculated again with the walls' scattering added to the modes' widths. Of the heat in those grains, tunnelling aside, half is carried below 47 cm⁻¹ and nine tenths below 173, and the lowest three branches carry 82%. With tunnelling, the conductivity within such a grain is 1.29 W/(m K) along a, 0.25 along b and 0.38 along c. Tunnelling isn't calculated again for the mean value with one isotope of each element, but is held at 0.48 W/(m K). No value is given without four-phonon scattering, since it came out over three times as high or unphysical, as can happen where a mode has almost no three-phonon decay on the mesh.", "By the fitted force constants, the lowest optical mode at Γ is 125 cm⁻¹, moving the atoms mostly along b, with 99% of its kinetic energy on Yb; and the lowest mode of the waves that double the cell, at q = (0, 0, 1/2), is 58 cm⁻¹, moving the atoms mostly along b, with 89% of its kinetic energy on Yb and 11% on O. A mode can be low because its atoms are heavy, so these shares needn't show which atom is held most loosely.", "At 600 K its phonons are strongly damped. Heat then also shifts their frequencies, which is left out, and can change the value by a third or more. The widths and the four-phonon share may be too high, and the conductivity too low, since the crystal has stiff bonds, with phonons up to 3806 cm⁻¹, and where such bonds swing, as in a molecular ion, this method can overstate four-phonon scattering. Hydrogen's zero-point motion is large, and its effect on the force constants is left out. In our test, r²SCAN gave LiH 1.5 times its measured conductivity, and NaH 3 times a pressed pellet's.", "Its harmonic spectrum, by frozen waves, isn't settled, since shifts of the atoms by about 0.003 Å changed the energy or the moments by more than harmonic forces allow. So its stability isn't known, and the same may have spoilt the numbers here.", "The remaining notes are on the crystal's structure and ground state.", "Learned potentials relaxed some other structures of this formula and put them higher, and DFT didn't calculate them, so one may still be lower.", "The magnetic order is undecided, since the lowest states are too close to rank with confidence."]}, "run_times": {"this_property": ["Drawing of randomly displaced supercells: 2 s on 4 vCPUs (AMD EPYC).", "r²SCAN single point, 90 runs (spin-polarised): from 22 s (48 atoms, 12 k-points) to 2.4 min (80 atoms, 24 k-points) on 16 vCPUs (AMD EPYC), summing to 75 min.", "PBEsol+U single point, 4 runs (16 atoms, spin-polarised): from 11 s (40 k-points, light settings) to 49 s (60 k-points) on 4 vCPUs (AMD EPYC), summing to 94 s.", "PBEsol+U single point (16 atoms, 224 k-points, spin-polarised): 20 s on 16 vCPUs (AMD EPYC).", "PBEsol+U search for the lowest filling of the orbitals, 2 runs (16 atoms, 18 k-points, spin-polarised, light settings): 7 to 38 s each on 4 vCPUs (AMD EPYC).", "PBEsol+U relaxation (16 atoms, 60 k-points, spin-polarised, 8 steps): 47 s on 16 vCPUs (AMD EPYC).", "PBEsol+U single point with band energies, 2 runs (16 atoms, 224 k-points, spin-polarised): 23 s (bands at 21 k-points) and 32 s (bands at 132 k-points) on 16 vCPUs (AMD EPYC).", "PBEsol+U DFPT permittivity and Born charges with their ground state (16 atoms, 100 k-points, 400-point k-mesh for the field's response in a reduced basis, spin-polarised): 4.4 min on 16 vCPUs (AMD EPYC).", "phono3py and FourPhonon, phonon Boltzmann transport with three-phonon scattering and randomly sampled four-phonon processes, after a fit of force constants to given forces (8 atoms, 1,287 three-phonon q-points): 5.0 min on 16 vCPUs (AMD EPYC).", "Together these used 23 vCPU-hours."]}}